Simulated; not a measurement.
{"formula": "Ce3Th2PaN6", "space_group": "C2/m", "property": "band gap", "method": {"name": "HSE06, without phonons or spin–orbit coupling", "program": "dft", "known_error": "In our tests HSE06 left no gap in two magnets that are measured to have one of about 1 eV or more."}, "notes": ["The calculation keeps the crystal's symmetry, so it could miss a gap that needs orbitals or charges to order, or atoms to pair.", "The remaining notes are on the crystal's structure and ground state.", "Few compounds of Pa have been made, so a missing competing phase is likelier than usual.", "r²SCAN leaves the 4f electron of trivalent Ce at the Fermi level, which can make an insulator a metal. A partly filled 4f shell has several states in r²SCAN, and a calculation can end in one that is up to 0.1 eV per atom above the lowest.", "DFT can miss strong correlation in the 5f bands of protactinium, so the real states at the Fermi level may be quite different.", "r²SCAN can give a metal moments that are too large, or that the real one lacks, and can choose the wrong order."], "caution": "Some of these results are doubtful; see the notes after them.", "values": {"band_gap_eV": 0.0, "sizes_of_the_largest_moments_within_atomic_spheres_μB": {"Ce": 0.92}}, "structure": {"cell": {"a": 6.271, "b": 10.853, "c": 6.242, "beta": 109.57}, "sites": [["Ce", "2a", 0, 0, 0], ["Ce", "4g", 0, 0.333, 0], ["Th", "4h", 0, 0.1666, 0.5], ["Pa", "2d", 0, 0.5, 0.5], ["N", "4i", 0.2616, 0, 0.7328], ["N", "8j", 0.2342, 0.3423, 0.729]], "relaxed_in": "r²SCAN", "starting_structure": "a calculated one from the Alexandria database"}, "ground_state": {"method": "r²SCAN", "program": "dft", "energy_above_hull_meV_per_atom": 5, "band_gap_eV": 0.0, "band_gap_with_spin_orbit_eV": 0.0, "magnetic_order": "antiferromagnetic", "kind_of_order_is_decided_in_this_method": false}, "notes_on_the_results": {"notes": ["The moments change markedly in HSE06: one on Ce is 0.92 μB and has turned over, against 0.73 μB in r²SCAN.", "The remaining notes are on the crystal's structure and ground state.", "The magnetic order is undecided, since the lowest states are too close to rank with confidence."]}, "run_times": {"this_property": ["HSE06 single point with band energies, 2 runs (24 atoms, 50 k-points, bands at 14 k-points, spin-polarised): 49 to 82 min each on 32 vCPUs (Intel Xeon).", "PBEsol+U single point, 3 runs (24 atoms, 8 k-points, spin-polarised): 89 s to 3.7 min each on 4 vCPUs (Intel Xeon), summing to 6.9 min.", "PBEsol+U search for the lowest filling of the orbitals (24 atoms, 8 k-points, spin-polarised, light settings): 8.5 min on 4 vCPUs (Intel Xeon).", "Together these used 71 vCPU-hours."]}}